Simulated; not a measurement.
{"formula": "TiNbMoCo", "space_group": "F-43m", "property": "altermagnetism and spin splitting", "method": {"name": "r²SCAN", "program": "dft", "known_error": "Its classing of a given order agreed with a second analysis for all 137 antiferromagnets in our tests, so it is as sure as the calculated order and structure."}, "notes": ["The remaining notes are on the crystal's structure and ground state.", "r²SCAN puts the magnetic metals Cr, Fe and Co too low in energy beside many of their compounds, so one that has been made can seem unstable, most of all where that element is among its competing phases.", "r²SCAN can give a metal moments that are too large, or that the real one lacks, and can choose the wrong order."], "structure": {"cell": {"a": 6.215}, "sites": [["Ti", "4a", 0, 0, 0], ["Nb", "4b", 0.5, 0.5, 0.5], ["Mo", "4c", 0.25, 0.25, 0.25], ["Co", "4d", 0.75, 0.75, 0.75]], "relaxed_in": "r²SCAN", "starting_structure": "a calculated one from the Alexandria database"}, "values": {"is_altermagnet": false, "largest_spin_moment_within_a_sphere_μB": 1.26}, "ground_state": {"method": "r²SCAN", "program": "dft", "energy_above_hull_meV_per_atom": 107, "magnetic_order": "antiferromagnetic"}, "notes_on_the_results": {"notes": ["In the calculated order, spins are opposed in 2/3 of the Co–Co pairs at 4.39 Å and in none at 6.21 Å. The real crystal's pattern can be another.", "It isn't an altermagnet, since a translation takes one spin's atoms to the other's, which makes the two spins' bands the same at every k-point. None of the orders that were searched is one."]}}